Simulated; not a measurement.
{"formula": "Cd2BeO3", "space_group": "Cmc2_1", "property": "band gap under pressure", "method": {"name": "r²SCAN, from cells of slightly less and more volume with the shape and atoms relaxed, at 0 K", "program": "dft", "known_error": "In our tests of r²SCAN on nine mostly stiff crystals without moments, the gap's dE/d ln V was on average 1.0 eV from the measured one and its dE/dP 7 meV per GPa, though a soft crystal's error per GPa can be many times that."}, "notes": ["The remaining notes are on the crystal's structure and ground state.", "The gap of an oxide of Zn, Cd, In or tetravalent Sn in r²SCAN is often half the real one."], "structure": {"cell": {"a": 10.066, "b": 5.78, "c": 4.972}, "sites": [["Cd", "8b", 0.1554, 0.186, 0], ["Be", "4a", 0, 0.3484, 0.4795], ["O", "4a", 0, 0.4127, 0.1562], ["O", "8b", 0.1367, 0.1936, 0.5453]], "relaxed_in": "r²SCAN", "starting_structure": "a calculated one from the Alexandria database"}, "values": {"gap_slope_with_pressure_meV_per_GPa": 9.1, "gap_slope_with_log_volume_eV": -1.25, "least_direct_gap_slope_with_log_volume_eV": -1.9, "hydrostatic_bulk_modulus_GPa": 138}, "ground_state": {"method": "r²SCAN", "program": "dft", "energy_above_hull_meV_per_atom": 82, "band_gap_eV": 1.18, "magnetic_order": "none"}, "notes_on_the_results": {"notes": ["With 2% less and more volume (steps of 0.02 in ln V), and the shape and atoms relaxed, the pressure changes by +2.87 and −2.64 GPa, which is a bulk modulus of 138 GPa. Each 1% of volume changes a by 0.33%, b by 0.26% and c by 0.41%.", "The r²SCAN gap changes by +25 meV when squeezed and by −26 meV when stretched, so dE/d ln V is −1.25 eV and dE/dP is 9.1 meV per GPa.", "The least direct gap changes by +38 meV when squeezed and by −38 meV when stretched, so its dE/d ln V is −1.90 eV and its dE/dP is 13.8 meV per GPa."]}, "run_times": {"this_property": ["r²SCAN relaxation in a fixed cell, 6 runs (12 atoms, 256 k-points): from 10 s (2 steps) to 18 s (5 steps) on 16 vCPUs (AMD EPYC), summing to 83 s.", "r²SCAN single point with band energies, 3 runs (12 atoms, 72 k-points, bands at 51 k-points): 14 to 15 s each on 4 vCPUs (AMD EPYC), summing to 44 s.", "Together these used 25 vCPU-minutes."]}}